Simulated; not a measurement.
{"what": "the Al 2p, N 1s and O 1s XPS lines at a defect", "defect": "Al in place of Ti", "place": "in the electrode's outer plane at interface 1", "stack": "amorphous HfO₂ and amorphous SiO₂ between TiN(001) electrodes with 1.7 more O per nm²", "series": ["XPS lines: The electrode's outermost Ti site at interface 1, in a stack of amorphous HfO₂ and amorphous SiO₂ between TiN(001) electrodes with 1.7 more O per nm², by what takes it"], "model": "The clean cell has 311 atoms and an area of 116 Å², with sides of 10.8 and 10.8 Å. It repeats the electrode and the oxide with no vacuum, so it's a shorted capacitor with two interfaces, whose outer planes of metal are 23.0 Å apart. The amorphous HfO₂ lies at interface 1 and reaches 12.2 Å from it, and the amorphous SiO₂ at interface 2. The electrode is 5 atomic planes of rock-salt TiN(001). It has r²SCAN's lattice. The oxide has 2 O atoms beyond its formula for each interface. So thin a glass lies partly in layers along the electrodes. The clean stack has fields of its own, which a charged defect feels: its bands fall towards the boundary between the oxides from both sides, by about 1.2 eV through the SiO₂. The learned potential PET-MAD melted the oxide and cooled it over 19 ps to its bulk's density, with springs that kept the electrode whole, the silica fully bonded and the layers from mixing. r²SCAN took the lowest of 3 such stacks, tried 56 local disturbances on it (none of the last round lowered it by over 0.06 eV), and relaxed its atoms and period. It is one model, and a real interface has many structures. A barrier comes from a straight line through the oxide's inner potentials, extended towards the metal, though in a glass they can bend. ", "method": "XPS binding energies by ΔSCF in VASP 6.6.1, with plane waves to 420 eV and PAW potentials, in the meta-GGA r²SCAN, the meta-GGA LAK and the GGA PBEsol, each self-consistent. A binding energy is the total energy with one core electron taken from one atom, less the ground state's, with the atoms held. The valence electrons relax about the hole. The hole is spherical and has no spin, and the other core electrons are frozen, so there are no multiplets, spin–orbit splittings, satellites or widths. The structures were relaxed beforehand in our DFT code's r²SCAN. The runs have the one k-point (¼, ¼, 0), 0.2 eV of Gaussian smearing and no spin. The electron goes to the Fermi level, so the cell stays neutral. The hole's periodic images are removed by this study's own model of a Gaussian charge between grounded plates, with the oxide's calculated optical permittivity. The metal's electrons screen the hole, partly on its own atom, whose gain is counted in the bands within about 1 eV of the Fermi level. Holes are made only in the metal and within about 5.5 Å of it, since in so small a cell a further one and its images can pull the oxide's conduction band down to the Fermi level. The defect has the lowest form that a search found near its site, from starts that were built by rule or proposed by learned potentials. It's named as it was built, and its bonds show what it became. Only a few of the added and near atoms have a hole. Most near ones were picked for a bond to an added atom or for the largest change of their potential in our DFT code, so they aren't typical. The Fermi level sets its charge. Its own images are removed by that model too, with the static permittivity and a charge that is fitted to the far atoms' levels. The PAW files are Al_GW, Hf_sv_GW, N, O, Si_GW and Ti_sv. Where mixing didn't settle, a run went on by direct minimisation, and any error from FEXCP is that first try's.", "known_errors": "Against measurements, this study's HSE06 values (r²SCAN's at metals) were off on average by 0.32 eV (28.4%) in 55 shifts of atoms at interfaces or defects (with the right sign in 50 of the 51 of 0.3 eV or more), 0.33 eV (12.1%) in 16 shifts between layers (with the right sign in 16 of the 16 of 0.3 eV or more) and 0.42 eV (42% of a typical shift of 1 eV) in 38 lines counted from another element's or from a metal's Fermi level. Our marks are 25% with nine right signs in ten for each of the first two groups, and 0.5 eV for the third. By those, the first misses. Without GeO₂'s values, whose miss led us to change Ge's PAW file, the first group was 0.29 eV (26.6%) off, and the first misses. 49 more measured values have no calculated one. A measured peak's assignment to a bonding is itself often inferred, and some were measured on another shell, as Ga's and Ge's 3d. Of the shifts in the first two groups, O's 12 were 0.50 eV (32.1%) off. As a test of the frozen core, HSE06's shifts between gas molecules were set against all-electron ΔSCF in PySCF: Al 2p was, on average over 2 shifts, 0.15 eV (12%) off; N 1s was, on average over 5 shifts, 0.07 eV (2%) off; O 1s was, on average over 15 shifts, 0.02 eV (1%) off. The oxide's binding energies include this model's interface dipole, and are probably too high: against 18 measurements, such stacks' barriers for electrons in our DFT code's HSE06 were 0.8 eV off on average (25%) with oxidised interfaces and 1.3 eV (42%) with stoichiometric ones, mostly too low. In r²SCAN, in two stacks on Ru, a 4 × 4 mesh of k-points lowered the metal's line by 0.12 to 0.13 eV, which can be most of a metal atom's shift, and six of the oxide's by up to 0.06 eV (6% of a shift of 1 eV). In four stacks, twice the area moved eight of the oxide's lines by −0.07 to +0.12 eV. It raised most those whose hole draws part of an electron into the oxide, as happens where the barrier is low. ", "notes": ["The clean stack has fields of its own, which a charged defect feels: its bands fall towards the boundary between the oxides from both sides, by about 1.2 eV through the SiO₂. "], "conventions": "A shift is positive where the binding energy is higher, and counts from a layer's mean line in the clean stack: N 1s from that of the electrode and O 1s from that of the amorphous HfO₂. A mean line is that of the layer's regular inner atoms, with their mean initial state and the mean screening of up to three of them. In the oxide they are those 3 to 5.5 Å from the metal, which screens them more than it would a thick film, and so unevenly that this zero is uncertain by a few tenths of an eV. A shift's initial-state part is that of the core's Kohn–Sham level in the ground state, and its final-state part is the rest, which comes from how the hole is screened. Each binding energy is calculated as a difference from the same line in a gas, and put on an absolute scale by the measured Al 2p at 79.33 eV in Al(C₅H₇O₂)₃ (as given in Schaaf, Lawrence Berkeley Laboratory preprint LBL-4176, 1975, on an old scale that is probably about 0.2 eV low), N 1s at 405.56 eV in NH₃ (as given in Huang, J. Chem. Theory Comput., 20, 7990, 2024) and O 1s at 539.9 eV in H₂O (as given in Huang, J. Chem. Theory Comput., 20, 7990, 2024). A shift uses no measured value. Bader charges are our DFT code's, in r²SCAN, without the hole. Atoms keep their numbers in the clean stack. A depth counts from the plane that divides two layers, which an interface's own atoms can lie on either side of. Added atoms follow the last. A change is an atom's binding energy with the defect, less its own in the clean stack. Places in Å count from the defect's centre, with z across the layers.", "mean_lines_of_the_clean_stack": [{"line": "N 1s", "layer": "electrode", "inner_atoms": 13, "of_which_a_hole_counts_in_the_mean": 1, "shift_eV": "the zero", "N 1s binding energy from the Fermi level, eV": {"r²SCAN": 397.18, "LAK": 397.12, "PBEsol": 397.4}, "standard_deviation_of_their_initial_state_shifts_in_PBEsol_eV": 0.04}, {"line": "O 1s", "layer": "amorphous HfO₂", "inner_atoms": 14, "of_which_a_hole_counts_in_the_mean": 3, "shift_eV": "the zero", "O 1s binding energy from the Fermi level, eV": {"r²SCAN": 531.36, "LAK": 531.4, "PBEsol": 531.33}, "standard_deviation_of_their_initial_state_shifts_in_PBEsol_eV": 0.29, "part of the line that is screening by the other layers, in the continuum model, eV": -0.28}, {"line": "O 1s", "layer": "amorphous SiO₂", "inner_atoms": 12, "of_which_a_hole_counts_in_the_mean": 3, "shift_eV": {"r²SCAN": 1.3, "LAK": 1.36, "PBEsol": 1.25}, "O 1s binding energy from the Fermi level, eV": {"r²SCAN": 532.67, "LAK": 532.76, "PBEsol": 532.59}, "standard_deviation_of_their_initial_state_shifts_in_PBEsol_eV": 0.3, "part of the line that is screening by the other layers, in the continuum model, eV": -0.7}], "the_same_atoms_in_the_clean_stack": [{"atom": "N113", "place": "in the electrode's outer plane at interface 1", "bonds_angstrom": {"Ti118": 2.086, "Ti125": 2.13, "Ti124": 2.147, "Ti117": 2.15, "Ti95": 2.215, "Hf205": 2.328}, "bader_charge": -1.83, "N 1s shift, eV": {"r²SCAN": -0.04, "LAK": -0.04, "PBEsol": -0.03}, "parts_of_PBEsol's_shift_eV": {"initial_state": -0.07, "final_state": 0.04}, "N 1s binding energy from the Fermi level, eV": {"r²SCAN": 397.14, "LAK": 397.07, "PBEsol": 397.36}}, {"atom": "O214", "place": "2.0 Å into the amorphous HfO₂ from the electrode's outer plane at interface 1", "bonds_angstrom": {"Ti118": 2.047, "Hf205": 2.056, "Hf174": 2.076}, "bond_angles_degrees": [96, 102, 161], "bader_charge": -1.32, "O 1s shift, eV": {"r²SCAN": -0.88, "LAK": -0.89, "PBEsol": -0.81}, "parts_of_PBEsol's_shift_eV": {"initial_state": -0.42, "final_state": -0.39}, "O 1s binding energy from the Fermi level, eV": {"r²SCAN": 530.48, "LAK": 530.51, "PBEsol": 530.52}, "its_gain_of_electrons_with_the_hole_in_r²SCAN": -0.01}], "with_the_defect": [{"place": "in the electrode's outer plane at interface 1", "new_bonds_angstrom": {"N84–Al312": 2.1, "N107–Al312": 2.1, "N108–Al312": 2.08, "N113–Al312": 2.03, "N114–Al312": 2.1, "O214–Al312": 1.86}, "atoms_with_a_hole": [{"atom": "Al312", "which": "added", "place": "in the electrode's outer plane at interface 1", "bonds_angstrom": {"O214": 1.859, "N113": 2.025, "N108": 2.079, "N84": 2.098, "N107": 2.101, "N114": 2.102}, "bader_charge": 2.55, "Al 2p binding energy from the Fermi level, eV": {"r²SCAN": 74.67, "LAK": 74.74, "PBEsol": 74.57}}, {"atom": "N113", "which": "bonded to the added Al", "place": "in the electrode's outer plane at interface 1", "bonds_angstrom": {"Al312": 2.025, "Ti125": 2.136, "Ti117": 2.162, "Ti95": 2.213, "Ti124": 2.233, "Hf205": 2.33}, "bader_charge": -1.95, "N 1s shift, eV": {"r²SCAN": -0.26, "LAK": -0.25, "PBEsol": -0.26}, "parts_of_PBEsol's_shift_eV": {"initial_state": -0.38, "final_state": 0.12}, "N 1s binding energy from the Fermi level, eV": {"r²SCAN": 396.92, "LAK": 396.87, "PBEsol": 397.14}, "change_eV": {"r²SCAN": -0.22, "LAK": -0.21, "PBEsol": -0.23}, "parts_of_PBEsol's_change_eV": {"initial_state": -0.32, "final_state": 0.09}}, {"atom": "O214", "which": "bonded to the added Al", "place": "1.9 Å into the amorphous HfO₂ from the electrode's outer plane at interface 1", "bonds_angstrom": {"Al312": 1.859, "Hf205": 2.07, "Hf174": 2.09}, "bond_angles_degrees": [99, 104, 156], "bader_charge": -1.46, "O 1s shift, eV": {"r²SCAN": -0.6, "LAK": -0.6, "PBEsol": -0.56}, "parts_of_PBEsol's_shift_eV": {"initial_state": -0.56, "final_state": 0.0}, "O 1s binding energy from the Fermi level, eV": {"r²SCAN": 530.76, "LAK": 530.8, "PBEsol": 530.77}, "its_gain_of_electrons_with_the_hole_in_r²SCAN": 0.0, "change_eV": {"r²SCAN": 0.28, "LAK": 0.29, "PBEsol": 0.25}, "parts_of_PBEsol's_change_eV": {"initial_state": -0.14, "final_state": 0.39}}], "near_atoms_angstrom": {"Al312": [0.0, 0.0, 0.0], "O214": [-0.03, -0.02, 1.86], "N113": [0.39, -1.99, 0.04], "N108": [-0.38, 2.04, -0.01], "N84": [0.0, 0.04, -2.1], "N107": [2.05, 0.44, -0.13], "N114": [-2.06, -0.37, -0.18], "Ti117": [2.5, -1.56, -0.1], "Ti125": [-1.69, -2.45, -0.12], "Hf174": [-0.43, 2.01, 2.19], "Ti95": [0.41, -2.03, -2.17], "Ti119": [-2.46, 1.71, -0.15], "Ti96": [-2.06, -0.37, -2.21], "Ti87": [2.06, 0.46, -2.2], "Ti88": [-0.42, 2.1, -2.17], "Ti110": [1.73, 2.53, -0.08], "Hf205": [0.16, -2.02, 2.36]}, "PBEsol's initial-state changes of the near atoms' lines, with no hole, eV": {"O214 1s": -0.14, "N113 1s": -0.32, "N108 1s": -0.27, "N84 1s": -0.28, "N107 1s": -0.24, "N114 1s": -0.3, "Ti117 2p": 0.0, "Ti125 2p": 0.04, "Hf174 4f": 0.06, "Ti95 2p": 0.11, "Ti119 2p": 0.01, "Ti96 2p": -0.01, "Ti87 2p": 0.0, "Ti88 2p": 0.08, "Ti110 2p": -0.02, "Hf205 4f": 0.01}}], "agreement_of_the_functionals_on_the_changes": {"margin": 0.1, "all methods": {"on_each_atom's_sign": {"agree": 2, "disagree": 0}, "on_each_pair's_order": {"agree": 1, "disagree": 0}}, "LAK against r²SCAN": {"on_each_atom's_sign": {"agree": 2, "disagree": 0}, "on_each_pair's_order": {"agree": 1, "disagree": 0}, "mean_difference": 0.01, "mean_absolute_difference_as_percent_of_the_mean_size": 4.0, "mean_absolute_difference_in_changes_between_atoms_as_percent_of_their_mean_size": 0.0}, "PBEsol against r²SCAN": {"on_each_atom's_sign": {"agree": 2, "disagree": 0}, "on_each_pair's_order": {"agree": 1, "disagree": 0}, "mean_difference": -0.02, "mean_absolute_difference_as_percent_of_the_mean_size": 8.0, "mean_absolute_difference_in_changes_between_atoms_as_percent_of_their_mean_size": 4.0}}, "median minutes for one hole on 32 CPUs, with each functional starting from the last one's orbitals": {"PBEsol": 24.0, "r²SCAN": 12.1, "LAK": 12.8}, "run_times": ["single points of the ground state in VASP, in PBEsol, then r²SCAN, then LAK, 2 runs (311 atoms): 2,135 to 2,865 s each on 32 vCPUs (AMD EPYC, Intel Xeon).", "single points with a core hole in VASP, in PBEsol, then r²SCAN, then LAK, 12 runs (311 atoms): 1,941 to 6,533 s each on 32 vCPUs (AMD EPYC, Intel Xeon)."]}